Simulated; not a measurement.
{"material": "Pnma SrZrO₃(010) on Fm-3m Ag(100)", "what": "A dielectric film's permittivity, and the inverse capacitance of its ideal interface, calculated in r²SCAN+rVV10", "check_against_measurements": "The interface capacitance from this method failed its check against measurements, so it is only an ideal, abrupt interface's and shouldn't be taken for a real device's. On six measured capacitors it did worse than guessing, being about 60 m²/F too low for two of amorphous Al₂O₃, for which sapphire stood in, and from 7 too low to 9 too high for the others. The permittivities were far better than guessing, but also missed the bars that were set beforehand: the static one through a few crystals with soft modes, and the electronic one narrowly.", "cell": {"method": "Both lattices are from r²SCAN+rVV10 in VASP, and the electrode is strained to fit the film. This is the pair's smallest fit, whose faces needn't be those that would grow. The learned potential PET-MAD, with D3's dispersion, relaxed 32 placings and chose the endings and how the two lie. r²SCAN+rVV10 in our DFT code then relaxed the stack to 0.01 eV/Å, within any symmetry that it nearly had, and with the electrode's last 3 Å held where that potential left it. The DFT runs have no spin. It wasn't searched for unstable modes, and nothing tests whether the two would react.", "film": {"bulk_lattice_lengths_A": [5.826, 8.203, 5.782], "atoms": 70, "thickness_between_outer_atoms_A": 26.7, "plane_at_the_interface_before_relaxing": "2 Zr and 2 O"}, "electrode": {"bulk_lattice_lengths_A": [4.083, 4.083, 4.083], "atoms": 20, "thickness_between_outer_atoms_A": 8.0, "plane_at_the_interface_before_relaxing": "4 Ag", "strain_in_the_plane": "+0.9% and +0.1%"}, "shortest_distance_across": "2.35 Å, from the electrode's Ag to the film's O"}, "definitions": "The permittivity is along the film's normal. For a film of thickness t, 1/C per area is t/(ε ε₀) plus this one interface's inverse capacitance, and a capacitor's other interface adds its own. t counts from where the film would begin if all its atoms had the density of its middle, and each Å by which that plane is moved into the film adds 11.29/ε m²/F. A negative value only means that the film acts thinner than t. The added oxide thickness is the same quantity in Å of SiO₂. The electrode's imperfect screening is included. A small part of that, the Fermi level's rise within its bands, was worked out from its levels outside the program. Here t counts from 1.26 Å above the electrode's highest atom. Our DFT code's own output counts t from the input's dielectric_boundary, midway between the two sides, and lacks that small part, so it prints another value.", "with_relaxed_ions": {"method": "r²SCAN+rVV10, on 5×5 k-points with 0.15 eV of Gaussian smearing. A charged sheet over the film draws in 3×10¹² electrons per cm², and the values come from a straight line through the potential's change in the film. The ions relax in its field, at 0 K, with the film free along its normal and in shear but clamped in its plane. Constant forces cancel those that the first relaxation left.", "program": "Our DFT code (PAW, 500 eV)", "known_error": "The permittivity was a median of 4% from measurements at room temperature, on 39 crystals, but four of the five measured above 30 came out 18 to 110% too high. The inverse capacitance failed its check, and in trials on about 40 stacks a thicker film, a tighter relaxation or an electrode's finer k-mesh moved it by up to 0.8 m²/F, but for one that then fell into another structure.", "warnings": ["Some of these results are doubtful; see the notes after them."], "errors_from_the_lines_bend_and_any_leak_alone": {"permittivity": 0.2, "inverse_capacitance_m2_per_F": 0.03}, "static_permittivity": 34.4, "inverse_interface_capacitance_m2_per_F": 0.1, "added_oxide_thickness_A": 0.0, "notes_on_the_results": {"warnings": ["So high a permittivity rests on a soft mode, and is very sensitive to the lattice and the temperature."]}}, "with_frozen_ions": {"method": "r²SCAN+rVV10, on 5×5 k-points with 0.15 eV of Gaussian smearing. A charged sheet over the film draws in 3×10¹² electrons per cm², and the values come from a straight line through the potential's change in the film. The ions are frozen.", "program": "Our DFT code (PAW, 500 eV)", "known_error": "The permittivity was 5% too high on average, against 36 measured crystals. This inverse capacitance wasn't compared with measurements. A k-mesh twice as fine moved it by up to 0.3 m²/F on ten electrodes. VASP repeated it within 0.5 on five of the six stacks that had a value in both codes.", "errors_from_the_lines_bend_and_any_leak_alone": {"permittivity": 0.005, "inverse_capacitance_m2_per_F": 0.05}, "electronic_permittivity": 4.25, "inverse_interface_capacitance_m2_per_F": 0.1, "added_oxide_thickness_A": 0.0}, "bulk_crystal": {"method": "The dielectric response of the film's bulk crystal in r²SCAN+rVV10, along the film's normal, at 0 K and in a fixed cell", "program": "our DFT code", "known_error": "Against measurements, the electronic value was 5% too high on average (41 crystals). The static one was a median of 5% off (43), but up to 60% too high where a mode is soft, and over three times too high in rutile.", "pressure_at_this_lattice_GPa": -0.5, "static_permittivity": 36.0, "electronic_permittivity": 4.25}, "structure": {"about": "As relaxed above. The first 70 atoms are the film's.", "cell_in_the_plane_A": [[5.782, 0.0], [0.0, 5.826]], "symbols": "Sr Sr O O O O Zr Zr O O Sr Sr O O O O Zr Zr O O Sr Sr O O O O Zr Zr O O Sr Sr O O O O Zr Zr O O Sr Sr O O O O Zr Zr O O Sr Sr O O O O Zr Zr O O Sr Sr O O O O Zr Zr O O Ag Ag Ag Ag Ag Ag Ag Ag Ag Ag Ag Ag Ag Ag Ag Ag Ag Ag Ag Ag", "positions_A": "3.01 0.24 42.98; 5.67 3.15 42.98; 3.27 2.74 43.13; 5.41 5.66 43.13; 1.15 1.75 41.38; 1.74 4.66 41.38; 0.02 0.02 41.13; 2.88 2.94 41.13; 4.62 4.09 40.84; 4.06 1.17 40.84; 2.92 5.64 39.02; 5.76 2.73 39.02; 2.48 3.02 39.05; 0.41 0.11 39.05; 4.12 1.24 37.31; 4.55 4.15 37.31; 2.89 2.91 37.00; 0.00 0.00 37.00; 1.66 4.58 36.68; 1.23 1.67 36.68; 2.86 0.18 34.95; 0.04 3.09 34.95; 3.32 2.80 34.95; 5.35 5.72 34.95; 1.24 1.66 33.23; 1.66 4.58 33.23; 0.00 0.00 32.90; 2.89 2.91 32.90; 4.55 4.16 32.58; 4.13 1.25 32.58; 2.93 5.64 30.86; 5.74 2.73 30.86; 2.46 3.02 30.86; 0.44 0.11 30.86; 4.13 1.25 29.14; 4.54 4.16 29.14; 2.89 2.91 28.81; 0.00 0.00 28.81; 1.65 4.58 28.49; 1.24 1.66 28.49; 2.85 0.18 26.76; 0.04 3.09 26.76; 3.33 2.80 26.77; 5.34 5.72 26.77; 1.24 1.66 25.05; 1.65 4.57 25.05; 0.00 0.00 24.72; 2.89 2.91 24.72; 4.54 4.16 24.39; 4.13 1.25 24.39; 2.94 5.64 22.66; 5.74 2.73 22.66; 2.45 3.02 22.68; 0.44 0.11 22.68; 4.14 1.26 20.94; 4.54 4.17 20.94; 2.88 2.90 20.64; 0.02 5.81 20.64; 1.66 4.59 20.32; 1.23 1.67 20.32; 2.87 0.11 18.51; 0.02 3.02 18.51; 3.29 2.85 18.58; 5.38 5.76 18.58; 1.38 1.52 16.92; 1.51 4.43 16.92; 5.78 0.02 16.60; 2.90 2.94 16.60; 4.43 4.28 16.40; 4.25 1.37 16.40; 4.34 4.37 6.00; 0.00 2.91 7.99; 4.34 4.37 10.01; 5.77 2.91 12.03; 4.35 4.36 14.05; 1.45 4.37 6.00; 2.89 2.91 7.99; 1.45 4.37 10.02; 2.90 2.91 12.06; 1.45 4.38 14.02; 4.34 1.46 6.00; 0.00 5.82 7.99; 4.34 1.45 10.01; 5.77 0.00 12.06; 4.33 1.45 14.05; 1.45 1.46 6.00; 2.89 5.82 7.99; 1.45 1.45 10.02; 2.90 5.82 12.03; 1.44 1.46 14.02"}, "run_times": ["structure search with the learned potential PET-MAD and D3 (90 atoms): 152 s on 16 vCPUs (AMD EPYC).", "r²SCAN+rVV10 relaxation of the stack in our DFT code (90 atoms): 276 s on 16 vCPUs (AMD EPYC).", "r²SCAN+rVV10 gating of the stack with frozen ions in our DFT code (90 atoms): 818 s on 16 vCPUs (Intel Xeon).", "r²SCAN+rVV10 gating of the stack with relaxed ions in our DFT code (90 atoms): 1,330 s on 32 vCPUs (AMD EPYC).", "r²SCAN+rVV10 dielectric response of the bulk crystal in our DFT code (20 atoms): 129 s on 16 vCPUs (AMD EPYC)."]}